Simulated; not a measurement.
{"formula": "Cu2MgSiTe3S", "space_group": "Cm", "property": "electronic permittivity and Born charges", "method": {"name": "HSE06 perturbation theory, with the ions held, on the structure from r²SCAN+rVV10", "program": "dft", "known_error": "In our tests of HSE06 on 19 crystals without moments, the electronic permittivity was typically 2% from the measured one, and at worst 35% too low."}, "notes": ["Those differ slightly, which adds to the error of any difference between the runs, and can by itself fail a check.", "The indices and the reflectance, at normal incidence, hold well below the gap and above the vibrations, and the polarisability is by Clausius and Mossotti's relation. A single permittivity is a mean over directions, and the single index and the reflectance follow from the mean electronic permittivity. The principal indices are listed lowest first, and the birefringence is their spread.", "Tensors have x along a and y in the plane of a and b, and a Born tensor is that of the atom at its site's listed position, with a row for each direction of the field. An element's sites are numbered in the structure's order.", "The structure's stability wasn't tested in HSE06.", "The values leave out spin–orbit coupling.", "The remaining notes are on the crystal's structure and ground state.", "r²SCAN+rVV10 puts Cu's and Ag's filled d levels too high, so such a compound's gap is typically 0.6 to 1.1 eV too narrow, and can close."], "caution": "Some of these results are doubtful; see the notes after them.", "structure": {"cell": {"a": 8.384, "b": 8.391, "c": 6.968, "beta": 125.8}, "sites": [["Cu", "4b", 0, 0.225, 0], ["Mg", "2a", 0.4545, 0, 0.4455], ["Si", "2a", 0.0048, 0, 0.4664], ["Te", "2a", 0.6314, 0, 0.2041], ["Te", "4b", 0.1253, 0.2365, 0.7413], ["S", "2a", 0.0916, 0, 0.2256]], "relaxed_in": "r²SCAN+rVV10", "starting_structure": "a calculated one from the Open Quantum Materials Database"}, "values": {"electronic_permittivity": 7.55, "refractive_index": 2.75, "principal_refractive_indices": [2.664, 2.753, 2.826], "birefringence": 0.162, "reflectance_below_the_gap": 0.218, "electronic_polarisability_Å3_per_formula_unit": 32.6, "electronic_permittivity_tensor": [[7.1, 0, 0.06], [0, 7.58, 0], [0.06, 0, 7.98]], "born_charges_e": [{"site": "Cu", "mean": 0.76, "tensor": [[0.78, -0.06, 0], [0.07, 0.81, 0.02], [0.05, 0.1, 0.68]]}, {"site": "Mg", "mean": 2.19, "tensor": [[2.44, 0, -0.01], [0, 2.33, 0], [-0.07, 0, 1.8]]}, {"site": "Si", "mean": 2.44, "tensor": [[2.3, 0, -0.08], [0, 2.15, 0], [0.08, 0, 2.86]]}, {"site": "Te1", "mean": -1.37, "tensor": [[-1.82, 0, 0.15], [0, -1.1, 0], [-0.11, 0, -1.17]]}, {"site": "Te2", "mean": -1.33, "tensor": [[-0.91, -0.03, -0.14], [-0.09, -1.72, 0.22], [-0.24, -0.01, -1.37]]}, {"site": "S", "mean": -2.11, "tensor": [[-2.66, 0, 0.24], [0, -1.57, 0], [0.5, 0, -2.11]]}]}, "ground_state": {"method": "r²SCAN+rVV10", "program": "dft", "energy_above_hull_meV_per_atom": 87, "magnetic_order": "none"}, "notes_on_the_results": {"notes": ["The field's first k-mesh was too coarse, so HSE06's response is from a finer one.", "Where the gap without exact exchange is narrow or closed, as it is here, HSE06's electronic permittivity can be far off."]}, "run_times": {"this_property": ["HSE06 single point (8 atoms, 45 k-points): 25 s on 16 vCPUs (AMD EPYC).", "HSE06 DFPT permittivity and Born charges with their ground state (8 atoms, 45 k-points): 18 min on 16 vCPUs (AMD EPYC).", "HSE06 DFPT permittivity and Born charges with their ground state (8 atoms, 180 k-points, 6×6×6 k-mesh for the field's response in a reduced basis, 10×10×10 k-mesh for the sum of the electric susceptibility, 2×2×2 k-mesh for the exact exchange in that response): 22 min on 32 vCPUs (AMD EPYC).", "r²SCAN DFPT permittivity and Born charges with their ground state (8 atoms, 45 k-points): 86 s on 16 vCPUs (AMD EPYC).", "r²SCAN DFPT permittivity and Born charges with their ground state (8 atoms, 120 k-points, further k-points of its own for the field's response): 58 s on 16 vCPUs (AMD EPYC).", "Together these used 17 vCPU-hours."]}}